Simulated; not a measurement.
{"property": "XPS core-level shifts at a defect", "host": "β-Si₃N₄", "formula": "Si3N4", "space_group": "P6_3/m", "defect": "Ge on a site of Si next to an interstitial O", "symbol": "Ge_Si–O_i(0)", "charge": 0, "series": ["Core-level shifts of O in β-Si₃N₄", "Core-level shifts of Ge in β-Si₃N₄", "Core-level shifts of the host's atoms around a guest on a site of Si next to an interstitial O in β-Si₃N₄"], "method": "Every value is calculated by DFT, and not measured, in the plane-wave PAW program VASP 6.6.1. The cell has 168 sites, on a lattice from r²SCAN in our DFT code, with one mean-value k-point, a cutoff of 410 eV, a finer grid for the density than usual and the PAW files Ge_d_GW, N, O and Si_GW. The start is the lowest state of this charge in an earlier search of many sites, shapes and spins, in r²SCAN and HSE06. Its relaxation is in the meta-GGA r²SCAN, as a closed shell. That state's bonds, charges and core levels are used to choose at most three atoms, within 5.5 Å of the defect. On that structure, r²SCAN, the screened hybrid HSE06 and the GGA PBEsol give each one's binding energy as the difference of two total energies (ΔSCF), without and with a whole core hole. Its electron leaves the cell, the valence electrons relax, and the atoms and the other core electrons are held. The hole has no spin, and there is no spin–orbit coupling. Such an energy holds a constant of the PAW file, so only its shift is given, from a reference in the same supercell. Our own code aligns each cell with the perfect one by its far atoms' core levels, and takes out the potential of a charged defect's images, as Kumagai and Oba's point charges (Phys. Rev. B 89, 195205) in the crystal's calculated static permittivity. Bader charges are from critic2, with the smooth valence density summed in the whole density's basins, so they can differ from all-electron ones. The warm-ups start from neutral atoms' density, which in a charged cell draws a harmless warning from VASP's mixer (BRMIX).", "definitions": "A positive shift is to a higher binding energy. It's that between two peaks of one sample, with one Fermi level, in the limit of few defects. A defect that moves the Fermi level also moves all the peaks together, which isn't counted. A charged defect's own potential is counted, with no screening by free carriers or by a nearby defect of the other sign. The initial-state part is from the Kohn–Sham core level in the ground state, and the screening part is the rest, which is negative where the electrons screen the hole better than at the reference. The final state is the one that an SCF with a closed shell reached, and there are no satellites, widths or intensities. Few atoms lie beside a dilute defect, so a shift doesn't show that its peak could be seen. A small v is a vacancy.", "lab_check": "This method missed its lab check, whose mark was a mean miss of 25%. On 36 shifts of a host's atom with one or two known bonds changed, r²SCAN's mean miss was 0.63 eV, or 56% of the measured shifts' mean size (59% in HSE06 and 52% in PBEsol). Of the 34 that were measured at 0.3 eV or more, it gave 33 the right sign and 1 almost no shift, but it gave the smaller shift of Si–H in silicon the wrong sign. All are lines of O, C, Si, Ge or As, so no metal's line was checked, and none was measured at a lone defect in a bulk crystal. They are of the same bond at a surface, at an interface or in a film, where its strain, screening and charge differ. Our shift was too large in 13 of the 14 where our defect was charged (mostly O–H), and too small in 15 of the 22 where it was neutral. On 6 shifts between two forms of a guest, mostly in heavily doped or implanted samples, r²SCAN's mean miss was 2.55 eV (89%), with every sign right. Most of that miss is from two shifts in SiO₂ between forms of opposite charge, which it made about 2.5 times too large.", "known_error": "In our tests in r²SCAN, a cell about twice as large moved 35 shifts at 16 charged defects by a mean 0.02 eV (1.5% of their mean size) and at most 0.08, and 12 shifts at 6 neutral ones by a mean 0.04 eV (6%) and at most 0.15, at a deep defect in silicon. A cutoff of 600 eV with harder PAW files for the light elements moved 20 shifts by a mean 0.01 eV (0.7%). Like atoms' core levels in the perfect cells differ by up to 0.04 eV, and mostly by under 0.01, so a shift of under 0.1 eV means little. Searching 61 defects again, with three times the random moves, found a lower state at 7 of their 183 stable charges (4%).", "lines": [{"line": "O 1s", "atom": "O1", "which": "the defect's own O", "neighbours_in_r²SCAN": "1 N at 1.51 Å and 1 Si at 1.82 Å", "Bader_charge_in_r²SCAN_e": -0.86, "against": "the line of O_N(+1) in the same crystal", "shift_eV": {"r²SCAN": -2.59, "HSE06": -2.46, "PBEsol": -2.49}, "agreement_between_methods": "The three methods agree on the sign. They span 0.13 eV, or 5% of their mean size.", "parts_in_r²SCAN_eV": {"initial_state": -2.33, "screening": -0.26}, "alignment_and_images_included_in_r²SCAN_eV": -0.4, "reference_sites_in_r²SCAN": [{"neighbours": "3 Si at 1.80 Å", "Bader_charge_e": -1.7}]}, {"line": "Ge 2p", "atom": "Ge2", "which": "the defect's own Ge", "neighbours_in_r²SCAN": "4 N at 1.80 to 1.88 Å", "Bader_charge_in_r²SCAN_e": 2.18, "against": "the line of Ge_Si(0) in the same crystal", "shift_eV": {"r²SCAN": 0.24, "HSE06": 0.26, "PBEsol": 0.21}, "agreement_between_methods": "The three methods agree on the sign. They span 0.05 eV, or 21% of their mean size.", "parts_in_r²SCAN_eV": {"initial_state": 0.28, "screening": -0.04}, "alignment_and_images_included_in_r²SCAN_eV": 0.04, "reference_sites_in_r²SCAN": [{"neighbours": "4 N at 1.82 Å", "Bader_charge_e": 2.19}]}, {"line": "N 1s", "atom": "N3", "which": "the N whose bonds the defect changes most, or one of several such, which is on or near a site of its own, 1.5 Å from the nearest part of the defect", "neighbours_in_r²SCAN": "1 O at 1.51 Å, 2 Si at 1.77 to 1.83 Å and 1 Ge at 1.88 Å", "Bader_charge_in_r²SCAN_e": -1.4, "against": "the line of N on the same kind of site in the perfect crystal", "shift_eV": {"r²SCAN": 2.33, "HSE06": 2.38, "PBEsol": 2.3}, "shift_from_the_mean_line_of_all_its_sites_eV": {"r²SCAN": 2.43, "HSE06": 2.48, "PBEsol": 2.4}, "agreement_between_methods": "The three methods agree on the sign. They span 0.08 eV, or 3% of their mean size.", "parts_in_r²SCAN_eV": {"initial_state": 2.6, "screening": -0.27}, "alignment_and_images_included_in_r²SCAN_eV": 0.03, "reference_sites_in_r²SCAN": [{"is_this_atom's": true, "share": 0.75, "neighbours": "3 Si at 1.73 to 1.74 Å", "Bader_charge_e": -2.33, "shift_from_the_mean_eV": 0.1}, {"share": 0.25, "neighbours": "3 Si at 1.73 Å", "Bader_charge_e": -2.33, "shift_from_the_mean_eV": -0.3}]}], "structure_in_r²SCAN": {"shape": "One O lies between the sites, with 1 N at 1.51 Å and 1 Si at 1.82 Å. One Ge lies on a 4-fold site of Si, with 4 N at 1.80 to 1.88 Å. Those two atoms are 2.60 Å apart.", "largest_force_eV_per_Å": 0.02, "triplet_above_the_closed_shell_at_this_structure_and_k_point_eV": 4.24, "nearest_and_most_shifted_atoms": {"columns": "atom, x, y and z (Å from the defect's middle), Bader charge (e), and initial-state shift (eV; Ge 2p, N 1s, O 1s and Si 2p) from its own site in the perfect crystal, or for one of the defect's own atoms from its reference", "rows": ["O1 0.778 -0.685 -0.781 -0.86 -2.33", "Ge2 -0.777 0.685 0.781 +2.18 +0.28", "N3 -0.675 -0.278 -0.824 -1.40 +2.60", "N4 -2.224 1.754 0.710 -2.09 +0.29", "N5 0.694 1.738 0.719 -2.10 +0.14", "N6 -0.698 -0.378 2.250 -2.09 +0.31", "Si7 -0.389 -2.085 -0.757 +3.13 +0.38", "N8 0.262 -2.660 -2.266 -2.32 -0.27", "N9 0.263 -2.637 0.764 -2.32 -0.22", "Si10 -0.747 0.701 -2.301 +3.11 +0.25", "N11 2.677 -2.715 -0.746 -2.31 +0.04", "N12 0.645 1.703 -2.216 -2.32 +0.08", "Si13 -0.729 0.622 3.658 +3.11 +0.02", "Si14 1.482 2.162 -0.756 +3.12 +0.03", "Si15 -1.939 3.451 0.706 +3.12 -0.01", "Si16 -3.767 1.001 0.711 +3.11 +0.03", "N17 -2.140 1.689 -2.200 -2.33 +0.23"]}, "references": {"Ge_Si(0)": "One Ge lies on a 4-fold site of Si, with 4 N at 1.82 Å.", "O_N(+1)": "One O lies on a 3-fold site of N, with 3 Si at 1.80 Å. The site of N that holds O is of kind 2 of 2, which has 3 Si at 1.73 Å in the perfect crystal."}, "primitive_cell_Å": ["0.0000 0.0000 -2.9061", "3.8027 -6.5865 0.0000", "-7.6055 0.0000 0.0000"], "supercell_matrix": [[0, 2, 1], [0, 1, -1], [-4, -1, 0]], "nearest_image_Å": 13.2}, "run_times": ["r²SCAN relaxation in VASP, with core levels and a triplet's single point, 3 runs (168 to 169 atoms): 373 to 1,036 s each on 16 vCPUs (AMD EPYC, Intel Xeon).", "r²SCAN relaxation of the perfect cell in VASP, with core levels (168 atoms): 312 s on 16 vCPUs (AMD EPYC).", "r²SCAN single point in VASP, and its Bader charges in critic2, 4 runs (168 to 169 atoms): 423 to 553 s each on 16 vCPUs (AMD EPYC, Intel Xeon).", "r²SCAN single points without a core hole and with each, in VASP, from a semilocal warm-up, 4 runs (168 to 169 atoms): 261 to 1,007 s each on 16 vCPUs (AMD EPYC, Intel Xeon).", "HSE06 single point without a core hole, in VASP, from a semilocal warm-up, 4 runs (168 to 169 atoms): 606 to 1,186 s each on 16 vCPUs (AMD EPYC, Intel Xeon).", "HSE06 single point with a core hole, in VASP, from a semilocal warm-up, 7 runs (168 to 169 atoms): 712 to 1,398 s each on 16 vCPUs (AMD EPYC, Intel Xeon).", "PBEsol single points without a core hole and with each, in VASP, from a semilocal warm-up, 4 runs (168 to 169 atoms): 220 to 879 s each on 16 vCPUs (AMD EPYC, Intel Xeon).", "PBEsol single point without a core hole, in VASP, from a semilocal warm-up (168 atoms): 283 s on 16 vCPUs (AMD EPYC)."]}